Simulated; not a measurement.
{"formula": "K2P", "space_group": "R-3m", "property": "orbital make-up of the electronic states", "method": {"name": "r²SCAN+rVV10, with Löwdin's projections of the states", "program": "our DFT code", "known_error": "In our tests on 61 crystals, our DFT code and VASP agreed within 0.05 eV on a centre and 1 point on a share nine times in ten, but another choice of orbitals often changes a share by 10 to 60% of itself, and typically moves a centre by 0.1 eV, or by 0.3 for an early metal's d and 0.7 for a metal's p."}, "notes": ["Our DFT code projects the states on free atoms' orbitals, made orthogonal by Löwdin's method, and our own script averages over energy, so counts and shares are approximate.", "A shell's centre is the mean energy of the middle 80% of its filled states, over all its element's atoms, and its marks are the means around their 10% and 90% points. Its count includes its share of the bonds, so a formally empty shell has one too.", "Energies are from the valence-band top, and states are counted down to −17 eV. A shell may have gaps between its marks, so its centre is a mean and needn't be a level. Weight in a distant band can pull a mark far out, and the centre too.", "The shares of the highest filled and the lowest empty state are means over any states that are degenerate with them. Those within 0.3 eV can differ, since a flatter band nearby can outweigh that state."], "caution": "Some of these results are doubtful; see the notes after them.", "values": {"filled_shells": {"K 3p": {"electrons_per_atom": 6.0, "centre_eV": -15.3, "lower_mark_eV": -15.7, "upper_mark_eV": -14.8}, "P 3p": {"electrons_per_atom": 4.4, "centre_eV": -1.72, "lower_mark_eV": -4.0, "upper_mark_eV": -0.2}}, "shares_within_0.3_eV_of_the_valence_band_top_percent": {"P 3p": 87, "the rest": 13}, "shares_within_0.3_eV_of_the_conduction_band_bottom_percent": {"P 3p": 16, "the rest": 84}, "shares_of_the_highest_filled_state_percent": {"P 3p": 91, "the rest": 9}, "shares_of_the_lowest_empty_state_percent": {"P 3p": 5, "the rest": 95}}, "structure": {"cell": {"a": 5.468, "c": 21.11}, "sites": [["K", "6c", 0, 0, 0.1425], ["K", "6c", 0, 0, 0.298], ["P", "6c", 0, 0, 0.4452]], "relaxed_in": "r²SCAN+rVV10", "starting_structure": "a calculated one from the Alexandria database"}, "ground_state": {"method": "r²SCAN+rVV10", "program": "our DFT code", "energy_above_hull_meV_per_atom": 30, "magnetic_order": "none"}, "notes_on_the_results": {"notes": ["The highest energy at which K 3p holds most of the states is −14.74 eV, and the next band begins 3.70 eV above that.", "The rest of the states lies in shells that aren't named, such as most elements' outer s, or in no orbital, as between the atoms. At the conduction-band bottom it is so large that the named shells are a poor description. Most metals' empty p shells aren't projected on, so their neighbours' counts and shares take in part of that weight.", "The remaining notes are on the crystal's structure and ground state.", "In r²SCAN+rVV10, a gap as narrow as this crystal's is often half the real one, or less."]}, "run_times": {"this_property": ["Our DFT code, r²SCAN+rVV10 single point with density of states (6 atoms, 7×7×7 k-mesh, 12×12×12 k-mesh for the density of states): 21 s on 16 vCPUs (Intel Xeon)."]}}